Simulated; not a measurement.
{"formula": "C10H19N2O4P", "space_group": "P2_1", "property": "band gap under pressure", "method": {"name": "r²SCAN+rVV10, from cells of slightly less and more volume with the shape and atoms relaxed, at 0 K", "program": "dft", "known_error": "In our tests of r²SCAN on nine mostly stiff crystals without moments, the gap's dE/d ln V was on average 1.0 eV from the measured one and its dE/dP 7 meV per GPa, though a soft crystal's error per GPa can be many times that."}, "notes": ["Its molecules, chains or layers are only weakly bound to one another, so the modulus, and any slope per GPa, is rough.", "The remaining notes are on the crystal's structure and ground state.", "In a crystal of molecules, the gap in r²SCAN+rVV10 was typically 35 to 45% narrower than by G₀W₀ in our tests."], "caution": "Some of these results are doubtful; see the notes after them.", "structure": {"cell": {"a": 10.233, "b": 5.968, "c": 10.627, "beta": 103.05}, "sites": [["C", "2a", 0.0003, 0, 0.3547], ["C", "2a", 0.044, 0.2244, 0.31], ["C", "2a", 0.0526, 0.2119, 0.1673], ["C", "2a", 0.0942, 0.4357, 0.1227], ["C", "2a", 0.1766, 0.2994, 0.3957], ["C", "2a", 0.324, 0.7939, 0.6506], ["C", "2a", 0.3915, 0.5702, 0.6931], ["C", "2a", 0.4636, 0.8615, 0.1218], ["C", "2a", 0.4733, 0.5848, 0.8335], ["C", "2a", 0.4772, 0.4921, 0.6017], ["H", "2a", 0.0124, 0.5138, 0.5463], ["H", "2a", 0.033, 0.8504, 0.6866], ["H", "2a", 0.0474, 0.6726, 0.8918], ["H", "2a", 0.0941, 0.4426, 0.707], ["H", "2a", 0.0756, 0.8708, 0.3528], ["H", "2a", 0.1299, 0.8891, 0.1408], ["H", "2a", 0.1723, 0.298, 0.4973], ["H", "2a", 0.2037, 0.4687, 0.3715], ["H", "2a", 0.2366, 0.1514, 0.9359], ["H", "2a", 0.2563, 0.1853, 0.3843], ["H", "2a", 0.2561, 0.7787, 0.5555], ["H", "2a", 0.2666, 0.8542, 0.7189], ["H", "2a", 0.3144, 0.4437, 0.6951], ["H", "2a", 0.3984, 0.9223, 0.6439], ["H", "2a", 0.4042, 0.6257, 0.8957], ["H", "2a", 0.4367, 0.4071, 0.1439], ["H", "2a", 0.4172, 0.4792, 0.5032], ["H", "2a", 0.4427, 0.1121, 0.3987], ["H", "2a", 0.4776, 0.8281, 0.3711], ["P", "2a", 0.267, 0.1491, 0.0705], ["O", "2a", 0.0385, 0.6125, 0.1337], ["O", "2a", 0.2003, 0.4202, 0.0722], ["O", "2a", 0.3339, 0.8781, 0.0708], ["O", "2a", 0.4761, 0.1843, 0.8676], ["N", "2a", 0.1522, 0.0556, 0.143], ["N", "2a", 0.4153, 0.2406, 0.1466]], "relaxed_in": "r²SCAN+rVV10", "starting_structure": "a measured one from the Crystallography Open Database"}, "values": {"gap_slope_with_pressure_meV_per_GPa": -69.0, "gap_slope_with_log_volume_eV": 0.74, "least_direct_gap_slope_with_log_volume_eV": 0.78, "hydrostatic_bulk_modulus_GPa": 10.7}, "ground_state": {"method": "r²SCAN+rVV10", "program": "dft", "energy_above_hull_meV_per_atom": 173, "band_gap_eV": 5.17, "magnetic_order": "none"}, "notes_on_the_results": {"notes": ["With 2% less and more volume (steps of 0.02 in ln V), and the shape and atoms relaxed, the pressure changes by +0.23 and −0.19 GPa, which is a bulk modulus of 10.7 GPa. Each 1% of volume changes a by 0.34%, b by 0.19% and c by 0.49%, and the angles too.", "The r²SCAN+rVV10 gap changes by −15 meV when squeezed and by +15 meV when stretched, so dE/d ln V is 0.74 eV and dE/dP is −69.0 meV per GPa.", "The least direct gap changes by −16 meV when squeezed and by +15 meV when stretched, so its dE/d ln V is 0.78 eV and its dE/dP is −73.0 meV per GPa.", "Its elastic constants didn't settle whether the structure is mechanically stable, and these results are for it with its symmetry kept.", "A slope of under 1 eV in the volume is within the method's error, so even its sign is unsure.", "The remaining notes are on the crystal's structure and ground state.", "Its volume ends 8% smaller than in the measured structure from which it began. The calculation leaves out thermal and zero-point expansion."]}, "run_times": {"this_property": ["r²SCAN+rVV10 relaxation in a fixed cell, 9 runs (72 atoms, 72 k-points): from 61 s (1 step) to 3.9 min (8 steps) on 16 vCPUs (Intel Xeon), summing to 23 min.", "r²SCAN+rVV10 single point with band energies, 3 runs (72 atoms, 18 k-points, bands at 27 k-points): 26 to 32 s each on 16 vCPUs (Intel Xeon), summing to 90 s.", "Together these used 6.5 vCPU-hours."]}}